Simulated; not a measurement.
{"formula": "RaNiIO6", "space_group": "P312", "property": "electric field gradients and quadrupole couplings", "method": {"name": "r²SCAN", "program": "our DFT code", "known_error": "In our tests on 74 crystals, none a known magnet or with a U, 83 quadrupole couplings lay typically 10% from the measured ones, but small ones can be far off, and in four salts with nearly degenerate d orbitals Fe's Mössbauer splittings were mostly 1.6 to 3 times too large."}, "notes": ["The gradients are for atoms at rest. Vzz is the tensor's principal value of largest size. A coupling is the size of eQVzz/h, for the isotope's tabulated quadrupole moment Q (Stone, IAEA, INDC(NDS)-0833, 2021).", "Spin–orbit coupling is left out, which can move the gradients at and beside I. In our tests it moved some heavy elements' by next to nothing, and Bi's in Bi₂Se₃ by over half.", "The gradient at Ni is less sure than the known error says. In our repeats of gradients over 0.3 × 10²¹ V/m² that passed our other checks, our DFT code's and VASP's sizes differed by over a quarter at 17 of 48 sites of Ni and 12 of 44 of Ir, against 4% of all others.", "We haven't compared a gradient at Ra with measurement, so the known error doesn't cover it.", "The remaining notes are on the crystal's structure and ground state.", "Nearly all the compounds of Ra from which the hull is built are copies of like elements' compounds, so a missing competing phase is likelier than usual.", "r²SCAN can choose the wrong magnetic order, or give one to a crystal that really has none."], "caution": "The crystal's structure or ground state is in some doubt; see the notes after the results.", "values": {"sites": {"Ra": {"Vzz_1e21_V_per_m2": -43.2, "asymmetry": 0.08}, "Ni": {"Vzz_1e21_V_per_m2": -8.02, "asymmetry": 0.19, "isotope": "61Ni", "quadrupole_coupling_size_MHz": 31.4, "highest_NQR_line_MHz": 15.8}, "I": {"Vzz_1e21_V_per_m2": 3.14, "asymmetry": 0.48, "Vzz_axis": "at 77° to its shortest bond (to O)", "isotope": "127I", "quadrupole_coupling_size_MHz": 52.3, "highest_NQR_line_MHz": 15.0}, "O": {"Vzz_1e21_V_per_m2": 13.8, "asymmetry": 0.32, "isotope": "17O", "quadrupole_coupling_size_MHz": 8.54, "highest_NQR_line_MHz": 2.51}}}, "structure": {"cell": {"a": 5.124, "c": 6.008}, "sites": [["Ra", "1a", 0, 0, 0], ["Ni", "1d", "1/3", "2/3", 0.5], ["I", "1f", "2/3", "1/3", 0.5], ["O", "6l", 0.3882, 0.0103, 0.6796]], "relaxed_in": "r²SCAN", "starting_structure": "a calculated one, made by putting other elements into a structure from the Materials Project or the Crystallography Open Database, with its cell estimated from like compounds, by learned potentials and a fit to DFT's volumes"}, "ground_state": {"method": "r²SCAN", "program": "our DFT code", "energy_above_hull_meV_per_atom": 0, "magnetic_order": "ferromagnetic", "kind_of_order_is_decided_in_this_method": false}, "notes_on_the_results": {"notes": ["By Löwdin's projections, I's p orbital along the axis of Vzz holds 0.83 electrons, and the two across it 0.83 each on average. These counts move charge from anions to cations, so they compare only between sites with like neighbours, and to about 0.03 electron. In our tests an imbalance of under 0.2 electron followed the gradient poorly.", "The gradients are those of the magnetic state, whose order, uneven filling of the orbitals or slight distortion can give a site a gradient or an asymmetry that the structure's symmetry forbids. Where it makes a site's atoms differ, the largest is given. Vzz runs from −12.2 to +13.8 at O. An NQR line leaves out the hyperfine field of that order, which would split it.", "The remaining notes are on the crystal's structure and ground state.", "The magnetic order is undecided, since the lowest states are too close to rank with confidence.", "A distortion to a lower symmetry strains the crystal by up to 2.2% and shifts atoms by up to 0.10 Å, which is averaged out in the structure that is given.", "Without a U, the gap in r²SCAN of a compound with moments on an open d shell can be several times too narrow."]}, "run_times": {"this_property": ["Our DFT code, r²SCAN single point with electric field gradients (9 atoms, 294 k-points, spin-polarised): 38 s on 16 vCPUs (Intel Xeon).", "Our DFT code, r²SCAN single point (9 atoms, 294 k-points, spin-polarised): 66 s on 16 vCPUs (Intel Xeon).", "Together these used 28 vCPU-minutes."]}}